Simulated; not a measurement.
{"formula": "MgZn3O4", "space_group": "Pmn2_1", "property": "point defect", "of": {"defect": "Li on Zn's site", "site": ["Zn", "4b", 0.2499, 0.3342, 0.5]}, "method": {"name": "HSE06 supercell at one k-point, with the atoms held where r²SCAN left them after a search in PBEsol, and corrected for its size", "program": "VASP 6.6.1, with our DFT code for the band gap and the permittivities, and pydefect 0.10.1 for the correction", "known_error": "Only two deep acceptors' levels were checked, which were 0.06 and 0.13 eV deeper than measured; it binds localised holes less deeply than our study in r²SCAN, by up to 2 eV in the widest gaps."}, "notes": ["Charges from +1 to −1 were calculated, in a supercell of 64 atoms whose images lie 10.0 Å apart. There, at one mean-value k-point, away from Γ, VASP relaxed nine defect structures with PBEsol, and then, with r²SCAN, the best at each charge that the defect held. A relaxation stops, often at its first step in the second functional, once it is predicted to gain under 4 meV more in the first or 8 meV in the second, and that gain is counted. One that runs out of steps may have up to 50 meV left. The size correction (after Kumagai and Oba) uses a static permittivity of 7.6 to 8.5 by axis. Of two sites it is on the one that is lowest at a charge of −1, by 0.00 eV in PBEsol. Its other charges were started only there, and on another site its levels may differ.", "Only the nearest neighbours are listed, so longer bonds may be left out.", "The remaining notes are on the crystal's structure and ground state.", "The gap of an oxide of Zn, Cd, In or tetravalent Sn in r²SCAN is often half the real one."], "caution": "Some of these results are doubtful; see the notes after them.", "values": {"host_band_gap_eV": 3.2, "stable_charges": [0, -1], "further_charges_may_be_stable": true, "transition_levels": [{"charges": "0/-1", "above_valence_band_eV": null, "below_conduction_band_eV": null}]}, "structure": {"cell": {"a": 6.486, "b": 5.617, "c": 5.187}, "sites": [["Mg", "2a", 0, 0.1659, 0], ["Zn", "2a", 0, 0.8307, 0.4997], ["Zn", "4b", 0.2499, 0.3342, 0.5], ["O", "2a", 0, 0.1657, 0.6195], ["O", "2a", 0, 0.8339, 0.1175], ["O", "4b", 0.2487, 0.3326, 0.1178]], "relaxed_in": "r²SCAN", "starting_structure": "a calculated one from the Alexandria database"}, "ground_state": {"method": "r²SCAN", "program": "our DFT code", "energy_above_hull_meV_per_atom": 24, "magnetic_order": "none"}, "notes_on_the_results": {"notes": ["VASP then ran HSE06 on two of the defect's structures and on the perfect cell, with the atoms held. Those are the states that were stable in r²SCAN or might become so, and the hybrid hasn't tested any other charge. The valence-band top is the perfect cell's highest level, moved by r²SCAN's step from its k-point to the true top, and the gap of 3.2 eV is HSE06's by our DFT code.", "As the Fermi level rises through the gap, the defect's charge goes from 0 to −1. (0/−1) isn't settled: at a charge of 0, the study in r²SCAN, with self-interaction taken out, traps its hole, and the hybrid binds it less than that study does, and by under 0.6 eV if at all, on a structure from that study. It isn't known whether the defect can turn positive.", "Counting from the valence-band top, the study from r²SCAN's energies, in the same gap, has (0/−1) at 0.81 eV. That study's energy at a charge of 0 isn't plain r²SCAN's, whose self-interaction tends to spread a carrier. The trapped hole's energy is taken from its orbital, as calculated in the same structure without that carrier.", "At a charge of −1, it has 4 O at 1.98 Å, where Zn had 4 O at 1.98 Å.", "With self-interaction taken out, the study in r²SCAN traps a hole 0.81 eV from the valence-band top, at a charge of 0. Methods can differ by half an eV or more on such a carrier, even on one structure.", "These further numbers aren't settled. A state at a charge of 0 isn't counted, since a carrier is bound less than in r²SCAN with its self-interaction taken out. If it is counted, then by HSE06's own states, at 0 and −1, (0/−1) lies 0.45 eV above the valence-band top.", "No starting structure put a second hole into the first one's distortion, so a state with two may lie lower than any here, which would deepen its level or add one.", "HSE06 often makes so wide a gap too narrow, by a few tenths of an eV or, in the widest, by over 2 eV, so levels may lie further from one edge or both than is given, and one just inside the true gap may be missed."]}, "run_times": {"this_property": ["Our DFT code, r²SCAN single point (16 atoms, 48 k-points): 11 s on 4 vCPUs (AMD EPYC).", "Our DFT code, HSE06 single point with band energies (16 atoms, 54 k-points, bands at 1 k-point): 48 s on 16 vCPUs (AMD EPYC).", "Our DFT code, r²SCAN single point with band energies (16 atoms, 108 k-points, bands at 4 k-points): 14 s on 4 vCPUs (AMD EPYC).", "Our DFT code, r²SCAN DFPT Γ-point phonons, permittivity and Born charges with their ground state (16 atoms, 96 k-points, further k-points of its own for the field's response): 77 s on 16 vCPUs (AMD EPYC).", "pydefect, finite-size charge corrections, 12 runs: 2 to 3 s each on 4 vCPUs (AMD EPYC), summing to 26 s.", "Its runs, timed or not, include those on the perfect crystal, and the semilocal search for the defect's structures."]}}